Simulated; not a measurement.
{"formula": "C10H8O6Zn", "space_group": "C2/c", "property": "band gap", "method": {"name": "HSE06, without phonons or spin–orbit coupling, but for the values that name the coupling", "program": "dft", "known_error": "In our tests on 150 semiconductors to which it gave 1 to 4 eV, HSE06 missed the measured gap by 0.3 eV on average, and was up to about 1 eV too narrow in ionic ones."}, "notes": ["HSE06's band edges were sought on its k-mesh, at points where the ground state's bands lie at or near their edges, and where its own levels pointed to a narrower gap. So a place that symmetry doesn't fix is usually taken from those bands, and is only rough.", "Coordinates of k are in the reciprocal axes of the conventional cell."], "structure": {"cell": {"a": 16.44, "b": 8.464, "c": 7.261, "beta": 97.66}, "sites": [["Zn", "4e", 0, 0.0859, 0.25], ["H", "8f", 0.0524, 0.3965, 0.018], ["H", "8f", 0.1393, 0.5078, 0.122], ["H", "8f", 0.1533, 0.3256, 0.0046], ["H", "8f", 0.24, 0.0989, 0.7852], ["C", "8f", 0.0965, 0.128, 0.5945], ["C", "8f", 0.1145, 0.3898, 0.0905], ["C", "8f", 0.1741, 0.1936, 0.5405], ["C", "8f", 0.178, 0.2791, 0.3752], ["C", "8f", 0.2461, 0.1662, 0.6613], ["O", "8f", 0.0278, 0.1641, 0.5037], ["O", "8f", 0.1024, 0.0375, 0.7337], ["O", "8f", 0.1077, 0.3055, 0.2583]], "relaxed_in": "r²SCAN+rVV10", "starting_structure": "a measured one from the Crystallography Open Database"}, "values": {"band_gap_eV": 3.4, "gap_type": "indirect, but nearly direct", "valence_top_at": "near k = (0.5, 0, −0.3)", "conduction_bottom_at": "zone-boundary point k = (0.5, 0.5, −0.5)", "least_direct_gap_eV": 3.43, "least_direct_gap_at": "zone-boundary point k = (0.5, 0.5, −0.5)", "band_gap_with_spin_orbit_eV": 3.4}, "ground_state": {"method": "r²SCAN+rVV10", "program": "dft", "energy_above_hull_meV_per_atom": 234, "band_gap_eV": 2.61, "magnetic_order": "none"}, "notes_on_the_results": {"notes": ["Spin–orbit coupling doesn't change the gap in r²SCAN on this structure, and so is taken not to change HSE06's."]}, "run_times": {"this_property": ["HSE06 single point with band energies (50 atoms, 30 k-points, bands at 7 k-points): 42 s on 32 vCPUs (AMD EPYC).", "r²SCAN single point, 2 runs (50 atoms): 9 s (24 k-points) and 13 s (80 k-points) on 16 vCPUs (AMD EPYC).", "r²SCAN single point with band energies, 3 runs (50 atoms, 24 k-points): from 9 s (bands at 11 k-points) to 18 s (bands at 66 k-points) on 16 vCPUs (AMD EPYC), summing to 39 s.", "r²SCAN+SOC single point with band energies (50 atoms, 24 k-points, with a search for the band edges over many further k-points): 35 s on 16 vCPUs (AMD EPYC).", "Together these used 48 vCPU-minutes.", "Of these, the runs added for a study of the band edges with spin–orbit coupling (methods run: r²SCAN, r²SCAN+SOC) used 26 vCPU-minutes.", "A calculation may also rest on runs that weren't added for it."]}}